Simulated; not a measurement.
{"formula": "Ag(IO3)2", "space_group": "P2_1", "property": "electric field gradients and quadrupole couplings", "method": {"name": "r²SCAN", "program": "dft", "known_error": "In our tests on 74 crystals, none a known magnet or with a U, 83 quadrupole couplings lay typically 10% from the measured ones, but small ones can be far off, and in four salts with nearly degenerate d orbitals Fe's Mössbauer splittings were mostly 1.6 to 3 times too large."}, "notes": ["The gradients are for atoms at rest. Vzz is the tensor's principal value of largest size. A coupling is the size of eQVzz/h, for the isotope's tabulated quadrupole moment Q (Stone, IAEA, INDC(NDS)-0833, 2021). A site's number counts its element's sites in the structure's order.", "Spin–orbit coupling is left out, which can move the gradients at and beside I. In our tests it moved some heavy elements' by next to nothing, and Bi's in Bi₂Se₃ by over half.", "The gradients are those of the magnetic state, whose order, uneven filling of the orbitals or slight distortion can give a site a gradient or an asymmetry that the structure's symmetry forbids. Where it makes a site's atoms differ, the largest is given. An NQR line leaves out the hyperfine field of that order, which would split it.", "The remaining notes are on the crystal's structure and ground state.", "r²SCAN can choose the wrong magnetic order, or give one to a crystal that really has none."], "caution": "The crystal's structure or ground state is in some doubt; see the notes after the results.", "values": {"sites": {"Ag": {"Vzz_1e21_V_per_m2": -10.2, "asymmetry": 0.21}, "I1": {"Vzz_1e21_V_per_m2": -53.4, "asymmetry": 0.11, "Vzz_axis": "at 54° to its shortest bond (to O)", "isotope": "127I", "quadrupole_coupling_size_MHz": 889, "highest_NQR_line_MHz": 266}, "I2": {"Vzz_1e21_V_per_m2": -53.6, "asymmetry": 0.15, "Vzz_axis": "at 55° to its shortest bond (to O)", "isotope": "127I", "quadrupole_coupling_size_MHz": 892, "highest_NQR_line_MHz": 266}, "O1": {"Vzz_1e21_V_per_m2": 14.6, "asymmetry": 0.2, "isotope": "17O", "quadrupole_coupling_size_MHz": 9.01, "highest_NQR_line_MHz": 2.68}, "O2": {"Vzz_1e21_V_per_m2": 14.0, "asymmetry": 0.68, "isotope": "17O", "quadrupole_coupling_size_MHz": 8.66, "highest_NQR_line_MHz": 2.42}, "O3": {"Vzz_1e21_V_per_m2": 14.1, "asymmetry": 0.65, "isotope": "17O", "quadrupole_coupling_size_MHz": 8.76, "highest_NQR_line_MHz": 2.46}, "O4": {"Vzz_1e21_V_per_m2": 15.1, "asymmetry": 0.45, "isotope": "17O", "quadrupole_coupling_size_MHz": 9.35, "highest_NQR_line_MHz": 2.71}, "O5": {"Vzz_1e21_V_per_m2": 15.4, "asymmetry": 0.29, "isotope": "17O", "quadrupole_coupling_size_MHz": 9.51, "highest_NQR_line_MHz": 2.81}, "O6": {"Vzz_1e21_V_per_m2": 12.6, "asymmetry": 0.69, "isotope": "17O", "quadrupole_coupling_size_MHz": 7.82, "highest_NQR_line_MHz": 2.18}}}, "structure": {"cell": {"a": 5.91, "b": 4.908, "c": 9.898, "beta": 97.13}, "sites": [["Ag", "2a", 0.2228, 0, 0.2443], ["I", "2a", 0.2634, 0.5984, 0.5719], ["I", "2a", 0.2623, 0.0809, 0.9049], ["O", "2a", 0.0255, 0.8037, 0.6089], ["O", "2a", 0.1122, 0.3223, 0.7816], ["O", "2a", 0.1488, 0.2169, 0.0553], ["O", "2a", 0.354, 0.7984, 0.4313], ["O", "2a", 0.4638, 0.7461, 0.0833], ["O", "2a", 0.473, 0.7439, 0.7057]], "relaxed_in": "r²SCAN", "starting_structure": "a guess, made by putting other elements into another crystal's structure, and relaxing or resizing it with learned potentials"}, "ground_state": {"method": "r²SCAN", "program": "dft", "energy_above_hull_meV_per_atom": 24, "magnetic_order": "antiferromagnetic"}, "notes_on_the_results": {"notes": ["By Löwdin's projections, I1's p orbital along the axis of Vzz holds 1.14 electrons, and the two across it 0.84 each on average; I2's p orbital along the axis of Vzz holds 1.15 electrons, and the two across it 0.84 each on average. These counts move charge from anions to cations, so they compare only between sites with like neighbours, and to about 0.03 electron. In our tests such counts followed large changes of a gradient, but not always those of about 10%.", "The remaining notes are on the crystal's structure and ground state.", "Without a U, the gap in r²SCAN of a compound with moments on an open d shell can be several times too narrow."]}, "run_times": {"this_property": ["r²SCAN single point with electric field gradients (36 atoms, 72 k-points, spin-polarised): 50 s on 16 vCPUs (Intel Xeon).", "r²SCAN single point (36 atoms, 72 k-points, spin-polarised): 1.9 min on 16 vCPUs (Intel Xeon).", "Together these used 43 vCPU-minutes."]}}